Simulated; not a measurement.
{"formula": "Zr2TiAg", "space_group": "P4/mmm", "property": "surface energy and work function", "of": {"face": "(1 0 1)", "terminations": ["Ti, with Zr at 0.74 Å beneath it as cut", "Zr, with Ag at 0.71 Å beneath it as cut"]}, "method": {"name": "r²SCAN on a slab", "program": "dft", "known_error": "In our r²SCAN tests, work functions were 0.2 eV too low on average and up to 0.7 (37 faces of 16 crystals), and five elements' mean surface energies within 21% of measurement; compounds' are untested."}, "notes": ["The surface stress is rough: in our test on one face of a metal, it went from 0.8 to 1.9 N/m with the mesh and the thickness.", "The slab's two sides differ, so its energy and stress are their means, and any pair of numbers is in the order of the terminations.", "The slab is bare and stoichiometric. A learned potential (PET-OMat) chose its cut and starting positions, from which r²SCAN relaxed it, with its middle held. A reconstruction may have been missed, and no other thickness was tried."], "values": {"mean_surface_energy_J_per_m2": 1.77, "work_function_eV": [3.59, 3.59], "mean_tensile_surface_stress_averaged_over_directions_N_per_m": 2.0, "outer_atoms_move_out_from_slab_middle_A": [{"Ti": -0.22}, {"Zr": -0.18}]}, "structure": {"cell": {"a": 3.105, "c": 8.33}, "sites": [["Zr", "2g", 0, 0, 0.2456], ["Ti", "1c", 0.5, 0.5, 0], ["Ag", "1d", 0.5, 0.5, 0.5]], "relaxed_in": "r²SCAN", "starting_structure": "a calculated one from the Alexandria database", "slab": {"atoms": 20, "thickness_A": 14.5, "surface_cell": {"a": 3.11, "b": 8.89, "gamma": 90.0}}}, "ground_state": {"method": "r²SCAN", "program": "dft", "energy_above_hull_meV_per_atom": 24, "magnetic_order": "none"}, "notes_on_the_results": {"notes": ["The cut breaks 14.5 Zr–Ag (3.05 Å), 14.5 Zr–Ti (3.00 Å), 7.2 Zr–Zr (3.11 Å), 3.6 Ag–Ag (3.11 Å) and 3.6 Ti–Ti (3.11 Å) bonds per nm², for the two new faces together.", "Another cut of this face gives 1.76 J/m²."]}, "run_times": {"this_property": ["The learned potential PET-OMat, first guess at the structure, which DFT may not use (4 atoms): 10 s on 4 vCPUs (AMD EPYC).", "The learned potential PET-OMat, screening and relaxations of candidate slabs, 3 runs (at most 112 atoms): from 20 s (1 face) to 82 s (14 faces) on 16 vCPUs, summing to 2.2 min.", "r²SCAN relaxation in a fixed cell (8 atoms, 144 k-points, cell with vacuum, 4 steps): 34 s on 4 vCPUs (Intel Xeon).", "r²SCAN relaxation in a fixed cell, 4 runs (cell with vacuum): from 42 s (20 atoms, 60 k-points, 6 steps) to 1.8 min (40 atoms, 36 k-points, 5 steps) on 16 vCPUs, summing to 4.9 min.", "r²SCAN single point, 5 runs: from 19 s (4 atoms, 2,592 k-points) to 50 s (8 atoms, 1,512 k-points) on 4 vCPUs (Intel Xeon), summing to 2.8 min.", "r²SCAN single point, 5 runs: from 15 s (8 atoms, 1,656 k-points) to 2.6 min (40 atoms, 72 k-points, cell with vacuum) on 16 vCPUs, summing to 6.3 min.", "Together these used 3.8 vCPU-hours.", "These runs were for 5 cuts of its faces together."]}}